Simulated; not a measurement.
{"series": "Core levels after adsorption of ammonia and the primary amines, RNH2, on Mo(110), with half a layer of O in threefold hollows (2×1)", "what_changes": "the group R", "about": "These values are gathered from the members' own records, and the series may have further members that aren't given here. A pair of members is compared in the methods that have both. The methods disagree on it if two put it in opposite orders, each by more than any stated margin, and it's otherwise too close to tell if one is within that margin. Signs are counted likewise. A percentage is null where the mean size is within the margin. Agreement between methods doesn't show that they're right.", "quantities": [{"quantity": "N 1s binding energy from the Fermi level, in eV", "methods_and_checks": ["Plane-wave PAW DFT in VASP 6.6.1, as the difference of total energies with and without a core hole, corrected on a surface for the hole's periodic images. Each functional takes the same structure, which r²SCAN+rVV10 in our DFT code relaxed, mostly from a learned potential's proposal. Each element's binding energies are tied to one measured line, so the functionals' agreement on their size shows little, and it's their changes between members that test them. The runs have a frozen core, and on our test molecules r²SCAN's 2p shifts of Al, Si, P and S were on average 6 to 7% larger than all-electron PySCF's, by up to 0.6 eV, and some metals' were off by as large a share or more. A small shift whose initial- and final-state parts nearly cancel can be off by a larger one. A member with unlike atoms of an element gives the sort that its note names. Unless the quantity names an element, that atom can be of another element from one member to the next, as the one that binds comes first. Outside metals each face has its own zero, its vacuum level, so a change of binding energy between faces includes that of their potentials, and spectra wouldn't show it as it stands. Members can differ in their site and coverage, and their own records have the known errors."], "members": [{"member": "NH3", "note": "1s of N in NH3, bonded to 3 H, and to Mo of the surface", "r²SCAN": 400.3, "RPBE": 400.29, "PBEsol": 400.22}, {"member": "BuNH2", "note": "1s of N in BuNH2, bonded to 2 H and C, and to Mo of the surface; its sort is unchecked against measurements", "r²SCAN": 399.88, "RPBE": 399.89, "PBEsol": 399.87}, {"member": "aniline", "note": "1s of N in aniline, bonded to 2 H and C, and to Mo of the surface; its sort is unchecked against measurements", "r²SCAN": 400.21, "RPBE": 400.2, "PBEsol": 400.18}], "agreement": {"margin": 0.1, "all methods": {"on_each_member's_sign": {"agree": 3, "disagree": 0}, "on_each_pair's_order": {"agree": 2, "disagree": 0, "too_close_to_tell": 1}}, "RPBE against r²SCAN": {"on_each_member's_sign": {"agree": 3, "disagree": 0}, "on_each_pair's_order": {"agree": 2, "disagree": 0, "too_close_to_tell": 1}, "mean_difference": -0.00333, "mean_absolute_difference_as_percent_of_the_mean_size": 0.0, "mean_absolute_difference_in_changes_between_members_as_percent_of_their_mean_size": 4.8}, "PBEsol against r²SCAN": {"on_each_member's_sign": {"agree": 3, "disagree": 0}, "on_each_pair's_order": {"agree": 2, "disagree": 0, "too_close_to_tell": 1}, "mean_difference": -0.04, "mean_absolute_difference_as_percent_of_the_mean_size": 0.0, "mean_absolute_difference_in_changes_between_members_as_percent_of_their_mean_size": 16.7}}}, {"quantity": "shift of the named atom's line from the free molecule's, in eV", "methods_and_checks": ["Plane-wave PAW DFT in VASP 6.6.1, as the difference of total energies with and without a core hole, corrected on a surface for the hole's periodic images. Each functional takes the same structure, which r²SCAN+rVV10 in our DFT code relaxed, mostly from a learned potential's proposal. Each element's binding energies are tied to one measured line, so the functionals' agreement on their size shows little, and it's their changes between members that test them. The runs have a frozen core, and on our test molecules r²SCAN's 2p shifts of Al, Si, P and S were on average 6 to 7% larger than all-electron PySCF's, by up to 0.6 eV, and some metals' were off by as large a share or more. A small shift whose initial- and final-state parts nearly cancel can be off by a larger one. A member with unlike atoms of an element gives the sort that its note names. Unless the quantity names an element, that atom can be of another element from one member to the next, as the one that binds comes first. Outside metals each face has its own zero, its vacuum level, so a change of binding energy between faces includes that of their potentials, and spectra wouldn't show it as it stands. Members can differ in their site and coverage, and their own records have the known errors."], "members": [{"member": "NH3", "note": "1s of N in NH3, bonded to 3 H, and to Mo of the surface; counted from free NH3's N bonded to 3 H", "r²SCAN": -0.13, "RPBE": -0.33, "PBEsol": -0.15}, {"member": "BuNH2", "note": "1s of N in BuNH2, bonded to 2 H and C, and to Mo of the surface; counted from free BuNH2's N bonded to 2 H and C; its sort is unchecked against measurements", "r²SCAN": 0.22, "RPBE": 0.08, "PBEsol": 0.23}, {"member": "aniline", "note": "1s of N in aniline, bonded to 2 H and C, and to Mo of the surface; counted from free aniline's N bonded to 2 H and C; its sort is unchecked against measurements", "r²SCAN": 0.02, "RPBE": -0.1, "PBEsol": 0.02}], "agreement": {"margin": 0.1, "all methods": {"on_each_member's_sign": {"agree": 1, "disagree": 0, "too_close_to_tell": 2}, "on_each_pair's_order": {"agree": 3, "disagree": 0}}, "RPBE against r²SCAN": {"on_each_member's_sign": {"agree": 1, "disagree": 0, "too_close_to_tell": 2}, "on_each_pair's_order": {"agree": 3, "disagree": 0}, "mean_difference": -0.153, "mean_absolute_difference_as_percent_of_the_mean_size": 124.3, "mean_absolute_difference_in_changes_between_members_as_percent_of_their_mean_size": 22.9}, "PBEsol against r²SCAN": {"on_each_member's_sign": {"agree": 2, "disagree": 0, "too_close_to_tell": 1}, "on_each_pair's_order": {"agree": 3, "disagree": 0}, "mean_difference": -0.00333, "mean_absolute_difference_as_percent_of_the_mean_size": 8.1, "mean_absolute_difference_in_changes_between_members_as_percent_of_their_mean_size": 8.6}}}, {"quantity": "shift from the substrate's own line, of a surface atom that the species has changed, in eV", "methods_and_checks": ["Plane-wave PAW DFT in VASP 6.6.1, as the difference of total energies with and without a core hole, corrected on a surface for the hole's periodic images. Each functional takes the same structure, which r²SCAN+rVV10 in our DFT code relaxed, mostly from a learned potential's proposal. Each element's binding energies are tied to one measured line, so the functionals' agreement on their size shows little, and it's their changes between members that test them. The runs have a frozen core, and on our test molecules r²SCAN's 2p shifts of Al, Si, P and S were on average 6 to 7% larger than all-electron PySCF's, by up to 0.6 eV, and some metals' were off by as large a share or more. A small shift whose initial- and final-state parts nearly cancel can be off by a larger one. A member with unlike atoms of an element gives the sort that its note names. Unless the quantity names an element, that atom can be of another element from one member to the next, as the one that binds comes first. Outside metals each face has its own zero, its vacuum level, so a change of binding energy between faces includes that of their potentials, and spectra wouldn't show it as it stands. Members can differ in their site and coverage, and their own records have the known errors."], "members": [{"member": "NH3", "note": "3d5/2 of surface Mo bonded to O and 10 Mo, and to N of the species", "r²SCAN": 0.24, "RPBE": 0.18, "PBEsol": 0.19}, {"member": "BuNH2", "note": "3d5/2 of surface Mo bonded to O and 10 Mo, and to N of the species; its sort is unchecked against measurements", "r²SCAN": 0.24, "RPBE": 0.19, "PBEsol": 0.19}, {"member": "aniline", "note": "3d5/2 of surface Mo bonded to O and 10 Mo, and to N of the species; its sort is unchecked against measurements", "r²SCAN": 0.22, "RPBE": 0.17, "PBEsol": 0.18}], "agreement": {"margin": 0.1, "all methods": {"on_each_member's_sign": {"agree": 3, "disagree": 0}, "on_each_pair's_order": {"agree": 0, "disagree": 0, "too_close_to_tell": 3}}, "RPBE against r²SCAN": {"on_each_member's_sign": {"agree": 3, "disagree": 0}, "on_each_pair's_order": {"agree": 0, "disagree": 0, "too_close_to_tell": 3}, "mean_difference": -0.0533, "mean_absolute_difference_as_percent_of_the_mean_size": 22.9, "mean_absolute_difference_in_changes_between_members_as_percent_of_their_mean_size": null}, "PBEsol against r²SCAN": {"on_each_member's_sign": {"agree": 3, "disagree": 0}, "on_each_pair's_order": {"agree": 0, "disagree": 0, "too_close_to_tell": 3}, "mean_difference": -0.0467, "mean_absolute_difference_as_percent_of_the_mean_size": 20.0, "mean_absolute_difference_in_changes_between_members_as_percent_of_their_mean_size": null}}}, {"quantity": "C 1s binding energy from the Fermi level, in eV", "methods_and_checks": ["Plane-wave PAW DFT in VASP 6.6.1, as the difference of total energies with and without a core hole, corrected on a surface for the hole's periodic images. Each functional takes the same structure, which r²SCAN+rVV10 in our DFT code relaxed, mostly from a learned potential's proposal. Each element's binding energies are tied to one measured line, so the functionals' agreement on their size shows little, and it's their changes between members that test them. The runs have a frozen core, and on our test molecules r²SCAN's 2p shifts of Al, Si, P and S were on average 6 to 7% larger than all-electron PySCF's, by up to 0.6 eV, and some metals' were off by as large a share or more. A small shift whose initial- and final-state parts nearly cancel can be off by a larger one. A member with unlike atoms of an element gives the sort that its note names. Unless the quantity names an element, that atom can be of another element from one member to the next, as the one that binds comes first. Outside metals each face has its own zero, its vacuum level, so a change of binding energy between faces includes that of their potentials, and spectra wouldn't show it as it stands. Members can differ in their site and coverage, and their own records have the known errors."], "members": [{"member": "BuNH2", "note": "1s of C in BuNH2, bonded to 2 H, N and C; its sort is unchecked against measurements", "r²SCAN": 285.89, "RPBE": 285.9, "PBEsol": 285.84}, {"member": "aniline", "note": "1s of C in aniline, bonded to 2 C and N; its sort is unchecked against measurements", "r²SCAN": 285.61, "RPBE": 285.53, "PBEsol": 285.61}], "agreement": {"margin": 0.1, "all methods": {"on_each_member's_sign": {"agree": 2, "disagree": 0}, "on_each_pair's_order": {"agree": 1, "disagree": 0}}, "RPBE against r²SCAN": {"on_each_member's_sign": {"agree": 2, "disagree": 0}, "on_each_pair's_order": {"agree": 1, "disagree": 0}, "mean_difference": -0.035, "mean_absolute_difference_as_percent_of_the_mean_size": 0.0, "mean_absolute_difference_in_changes_between_members_as_percent_of_their_mean_size": 32.1}, "PBEsol against r²SCAN": {"on_each_member's_sign": {"agree": 2, "disagree": 0}, "on_each_pair's_order": {"agree": 1, "disagree": 0}, "mean_difference": -0.025, "mean_absolute_difference_as_percent_of_the_mean_size": 0.0, "mean_absolute_difference_in_changes_between_members_as_percent_of_their_mean_size": 17.9}}}]}